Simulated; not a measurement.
{"formula": "Lu5Ge3", "space_group": "P6_3/mcm", "property": "Bader charges", "method": {"name": "r²SCAN, with Bader's analysis of the density", "program": "our DFT code", "known_error": "In our tests on over 100 crystals, our DFT code's and VASP's mean charges of an element differed by 0.01 e in the median, and by about 0.3 e at most, in perchlorates, where our DFT code's match a calculation with all the electrons."}, "notes": ["Sites are numbered by element in the order of the structure's list, and are given only where an element's atoms differ by 0.05 e or more.", "A Bader charge is not an oxidation state: in a salt it's usually smaller, and in an alloy it also counts how the atoms share the space.", "Our own script averages the atoms' charges, and gives any maximum of the density on a bond between two like atoms of a non-metal or metalloid to those atoms.", "Electrons between the atoms, as in an electride, count as an atom's unless the density has a maximum there."], "values": {"mean_charges_e": {"Lu": 1.3, "Ge": -2.16}, "charges_of_unlike_sites_e": {"Lu1": 1.41, "Lu2": 1.22}, "mean_basin_volumes_Å3": {"Lu": 18.0, "Ge": 30.8}}, "structure": {"cell": {"a": 8.242, "c": 6.189}, "sites": [["Lu", "4d", "1/3", "2/3", 0], ["Lu", "6g", 0.2412, 0, 0.25], ["Ge", "6g", 0.6065, 0, 0.25]], "relaxed_in": "r²SCAN", "starting_structure": "a calculated one from the Materials Project"}, "ground_state": {"method": "r²SCAN", "program": "our DFT code", "energy_above_hull_meV_per_atom": 0, "magnetic_order": "none"}, "run_times": {"this_property": ["Our DFT code, r²SCAN single point with Bader charges (16 atoms, 288 k-points): 70 s on 4 vCPUs (AMD EPYC)."]}}